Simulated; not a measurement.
{"formula": "NaNiMnTe3", "space_group": "P2_1/m", "property": "Bader charges", "method": {"name": "r²SCAN, with Bader's analysis of the density", "program": "our DFT code", "known_error": "In our tests on over 100 crystals, our DFT code's and VASP's mean charges of an element differed by 0.01 e in the median, and by about 0.3 e at most, in perchlorates, where our DFT code's match a calculation with all the electrons."}, "notes": ["Sites are numbered by element in the order of the structure's list, and are given only where an element's atoms differ by 0.05 e or more.", "A Bader charge is not an oxidation state: in a salt it's usually smaller, and in an alloy it also counts how the atoms share the space.", "Our own script averages the atoms' charges, and gives any maximum of the density on a bond between two like atoms of a non-metal or metalloid to those atoms.", "Electrons between the atoms, as in an electride, count as an atom's unless the density has a maximum there.", "The values leave out spin–orbit coupling.", "The remaining notes are on the crystal's structure and ground state.", "r²SCAN can give a metal moments that are too large, or that the real one lacks, and can choose the wrong order."], "caution": "The crystal's structure or ground state is in some doubt; see the notes after the results.", "values": {"mean_charges_e": {"Na": 0.86, "Ni": 0.12, "Mn": 0.95, "Te": -0.64}, "charges_of_unlike_sites_e": {"Te1": -0.64, "Te2": -0.51, "Te3": -0.77}, "mean_basin_volumes_Å3": {"Na": 10.4, "Ni": 14.4, "Mn": 12.7, "Te": 39.5}}, "structure": {"cell": {"a": 8.088, "b": 3.961, "c": 10.115, "beta": 105.73}, "sites": [["Na", "2e", 0.2679, 0.25, 0.2054], ["Ni", "2e", 0.4337, 0.25, 0.9195], ["Mn", "2e", 0.828, 0.25, 0.3469], ["Te", "2e", 0.4077, 0.25, 0.6622], ["Te", "2e", 0.7517, 0.25, 0.0554], ["Te", "2e", 0.9303, 0.25, 0.6393]], "relaxed_in": "r²SCAN", "starting_structure": "a calculated one from the Alexandria database"}, "ground_state": {"method": "r²SCAN", "program": "our DFT code", "energy_above_hull_meV_per_atom": 102, "magnetic_order": "ferrimagnetic", "kind_of_order_is_decided_in_this_method": false}, "notes_on_the_results": {"notes": ["The remaining notes are on the crystal's structure and ground state.", "The magnetic order is undecided, since the lowest states are too close to rank with confidence."]}, "run_times": {"this_property": ["Our DFT code, r²SCAN single point with Bader charges (12 atoms, 336 k-points, spin-polarised): 2.1 min on 16 vCPUs (Intel Xeon)."]}}